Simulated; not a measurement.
{"formula": "Rb2LiLa(BO3)2", "space_group": "P2_1/c", "property": "electric field gradients and quadrupole couplings", "method": {"name": "r²SCAN", "program": "dft", "known_error": "In our tests on 74 crystals, 83 quadrupole couplings of various elements lay typically 10% from the measured ones, and within 25% four times in five, though small ones can be far off."}, "notes": ["The gradients are for atoms at rest. Vzz is the tensor's principal value of largest size. A coupling is the size of eQVzz/h, for the isotope's tabulated quadrupole moment Q (Stone, IAEA, INDC(NDS)-0833, 2021). A site's number counts its element's sites in the structure's order.", "The remaining notes are on the crystal's structure and ground state.", "The gap in r²SCAN is typically 20 to 30% too narrow, by our tests."], "caution": "Some of these results are doubtful; see the notes after them.", "structure": {"cell": {"a": 7.233, "b": 9.775, "c": 10.201, "beta": 90.81}, "sites": [["Rb", "4e", 0.18, 0.0774, 0.0808], ["Rb", "4e", 0.2548, 0.0895, 0.4569], ["Li", "4e", 0.0583, 0.1544, 0.756], ["La", "4e", 0.3562, 0.7336, 0.2601], ["B", "4e", 0.1765, 0.7279, 0.0048], ["B", "4e", 0.3458, 0.0659, 0.7695], ["O", "4e", 0.087, 0.6817, 0.8939], ["O", "4e", 0.0873, 0.7172, 0.61], ["O", "4e", 0.1956, 0.5152, 0.2981], ["O", "4e", 0.3177, 0.2044, 0.7473], ["O", "4e", 0.3693, 0.7196, 0.0097], ["O", "4e", 0.4805, 0.5093, 0.7423]], "relaxed_in": "r²SCAN", "starting_structure": "a measured one from the Crystallography Open Database"}, "values": {"sites": {"Rb1": {"Vzz_1e21_V_per_m2": 5.45, "asymmetry": 0.36, "isotope": "87Rb", "quadrupole_coupling_size_MHz": 17.6, "highest_NQR_line_MHz": 8.98}, "Rb2": {"Vzz_1e21_V_per_m2": 3.06, "asymmetry": 0.98, "isotope": "87Rb", "quadrupole_coupling_size_MHz": 9.88, "highest_NQR_line_MHz": 5.68}, "Li": {"Vzz_1e21_V_per_m2": 0.128, "asymmetry": 0.35, "isotope": "7Li", "quadrupole_coupling_size_MHz": 0.124, "highest_NQR_line_MHz": 0.063}, "La": {"Vzz_1e21_V_per_m2": -14.4, "asymmetry": 0.39, "isotope": "139La", "quadrupole_coupling_size_MHz": 71.8, "highest_NQR_line_MHz": 15.1}, "B1": {"Vzz_1e21_V_per_m2": 2.58, "asymmetry": 0.09, "Vzz_axis": "at 90° to its shortest bond (to O)", "isotope": "11B", "quadrupole_coupling_size_MHz": 2.53, "highest_NQR_line_MHz": 1.27}, "B2": {"Vzz_1e21_V_per_m2": 2.6, "asymmetry": 0.06, "Vzz_axis": "at 89° to its shortest bond (to O)", "isotope": "11B", "quadrupole_coupling_size_MHz": 2.55, "highest_NQR_line_MHz": 1.28}, "O1": {"Vzz_1e21_V_per_m2": -5.53, "asymmetry": 0.65, "isotope": "17O", "quadrupole_coupling_size_MHz": 3.42, "highest_NQR_line_MHz": 0.959}, "O2": {"Vzz_1e21_V_per_m2": -5.02, "asymmetry": 0.71, "isotope": "17O", "quadrupole_coupling_size_MHz": 3.11, "highest_NQR_line_MHz": 0.862}, "O3": {"Vzz_1e21_V_per_m2": -5.16, "asymmetry": 0.56, "isotope": "17O", "quadrupole_coupling_size_MHz": 3.2, "highest_NQR_line_MHz": 0.91}, "O4": {"Vzz_1e21_V_per_m2": -5.26, "asymmetry": 0.68, "isotope": "17O", "quadrupole_coupling_size_MHz": 3.25, "highest_NQR_line_MHz": 0.908}, "O5": {"Vzz_1e21_V_per_m2": -5.44, "asymmetry": 0.46, "isotope": "17O", "quadrupole_coupling_size_MHz": 3.37, "highest_NQR_line_MHz": 0.973}, "O6": {"Vzz_1e21_V_per_m2": -4.0, "asymmetry": 0.8, "isotope": "17O", "quadrupole_coupling_size_MHz": 2.47, "highest_NQR_line_MHz": 0.676}}}, "ground_state": {"method": "r²SCAN", "program": "dft", "energy_above_hull_meV_per_atom": 0, "magnetic_order": "none"}, "notes_on_the_results": {"notes": ["By Löwdin's projections, B1's p orbital along the axis of Vzz holds 0.60 electrons, and the two across it 0.65 each on average; B2's p orbital along the axis of Vzz holds 0.61 electrons, and the two across it 0.65 each on average. These counts move charge from anions to cations, so they compare only between sites with like neighbours, and to about 0.03 electron. In our tests an imbalance of under 0.2 electron followed the gradient poorly.", "Where the asymmetry is near 1, Vzz's sign and axis say little."]}, "run_times": {"this_property": ["r²SCAN single point with electric field gradients (48 atoms, 54 k-points): 26 s on 16 vCPUs (AMD EPYC).", "r²SCAN single point (48 atoms, 54 k-points): 39 s on 16 vCPUs (AMD EPYC).", "Together these used 17 vCPU-minutes."]}}